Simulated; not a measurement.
{"formula": "ScHf2P3", "space_group": "Pnma", "property": "relaxed structure and formation energy", "method": {"name": "r²SCAN", "program": "dft", "known_error": "On compounds other than oxides and halides in our tests, it missed measured formation enthalpies by 0.06 eV per atom and volumes by 1.6% on average. Its competing phases and elements may have used any of our builds. Put on one zero, their energies agreed within 0.13 meV per atom in nine of ten, but about one magnetic run in fifty ended in another state."}, "notes": ["A learned potential took the relaxation's first steps, and DFT finished it. No distortion of lower symmetry was looked for, except any that an order of spins or orbitals brings, so the crystal may be unstable against one.", "The values with spin–orbit coupling rest on a further run, with no atom moved. All the others leave it out.", "The hull is built from a list of measured and predicted phases of these elements, in the same method. Most of those were relaxed by a learned potential and then loosely by DFT, which in a few left the potential's cell as it was.", "In our tests the cohesive energies of 22 transition metals missed by 0.4 eV per atom on average, and a compound carries its elements' errors in proportion.", "The states at the Fermi level are averaged over about 0.1 eV.", "A label such as Hf1 counts that element's sites, in the structure's order.", "The formation energy is relative to hcp Sc (ferromagnetic in r²SCAN, unlike the real metal; the moments lower that metal by about 40 meV per Sc atom), hcp Hf and black P (measured enthalpies usually start from red P or else from white P, which lies higher).", "Our list of phases has no other structure of this formula, so none was compared."], "values": {"formation_energy_eV_per_atom": -1.506, "energy_above_hull_meV_per_atom": 28, "cohesive_energy_eV_per_atom": 5.99, "band_gap_eV": 0.0, "states_at_fermi_level_per_eV_per_atom": 0.36, "unenhanced_sommerfeld_coefficient_mJ_per_K2_per_mol_of_atoms": 0.86, "density_g_per_cm3": 7.59, "volume_Å3_per_atom": 18.05, "magnetic_order": "none", "formation_energy_with_spin_orbit_eV_per_atom": -1.503, "band_gap_with_spin_orbit_eV": 0.0, "states_at_fermi_level_with_spin_orbit_per_eV_per_atom": 0.36, "dimensions_of_bonding": 3, "is_polar": false, "nearest_neighbours_Å": {"Hf–P": 2.61, "Sc–P": 2.62}, "neighbours": {"Sc": "6 P (3 at 2.62, 1 at 2.63 and 2 at 2.64 Å), 10 Hf at 3.67 to 3.73 Å and 2 Sc at 3.69 Å [ScP₆ octahedron]", "Hf1": "6 P (1 at 2.61 and 5 at 2.62 Å), 5 Sc (1 at 3.67, 2 at 3.71 and 2 at 3.73 Å) and 7 Hf (4 at 3.71 and 3 at 3.72 Å) [HfP₆ octahedron]", "Hf2": "6 P (1 at 2.61, 4 at 2.62 and 1 at 2.63 Å), 5 Sc (2 at 3.70, 2 at 3.71 and 1 at 3.73 Å) and 7 Hf (4 at 3.71 and 3 at 3.72 Å) [HfP₆ octahedron]", "P1": "3 Hf (2 at 2.61 and 1 at 2.62 Å) and 3 Sc (2 at 2.62 and 1 at 2.63 Å)", "P2": "4 Hf (3 at 2.62 and 1 at 2.63 Å) and 2 Sc at 2.64 Å", "P3": "1 Sc at 2.62 Å and 5 Hf at 2.62 Å"}, "lowest_mixture_of_other_formulas": [{"formula": "HfP", "space_group": "P6_3/mmc", "share_of_atoms": 0.5, "formation_energy_eV_per_atom": -1.437, "structure_is_from": "the Materials Project"}, {"formula": "Sc2HfP3", "space_group": "C2/m", "share_of_atoms": 0.5, "formation_energy_eV_per_atom": -1.633, "structure_is_from": "Alexandria"}], "energy_above_that_mixture_meV_per_atom": 28}, "structure": {"cell": {"a": 7.419, "b": 5.25, "c": 11.125}, "sites": [["Sc", "4c", 0.1254, 0.25, 0.0815], ["Hf", "4c", 0.124, 0.25, 0.7515], ["Hf", "4c", 0.125, 0.25, 0.4169], ["P", "4c", 0.3727, 0.25, 0.5841], ["P", "4c", 0.3751, 0.25, 0.2502], ["P", "4c", 0.3762, 0.25, 0.9161]], "relaxed_in": "r²SCAN", "before_relaxation": {"source": "a calculated one from the Alexandria database", "space_group": "Pnma", "cell": {"a": 7.434, "b": 5.25, "c": 11.14}, "sites": [["Sc", "4c", 0.1254, 0.25, 0.082], ["Hf", "4c", 0.1238, 0.25, 0.7516], ["Hf", "4c", 0.1251, 0.25, 0.4165], ["P", "4c", 0.3729, 0.25, 0.5839], ["P", "4c", 0.375, 0.25, 0.2501], ["P", "4c", 0.3759, 0.25, 0.9164]]}}, "notes_on_the_results": {"notes": ["Through its 6 P, Sc shares edges with 2 Sc and 10 Hf, and corners with 4 Sc (Sc–P–Sc 179 to 180°) and 2 Hf. Through its 6 P, Hf1 shares edges with 5 Sc and 7 Hf, and corners with 2 Sc and 4 Hf (Hf–P–Hf 179°). Through its 6 P, Hf2 shares edges with 5 Sc and 7 Hf, and corners with 6 Hf (Hf–P–Hf 179 to 180°).", "No lower state came from starting with parallel or opposed spins."]}, "run_times": {"relaxation_and_ground_state": ["The learned potential PET-MAD, first guess at the structure, which DFT may not use (24 atoms): 10 s on 4 vCPUs (AMD EPYC).", "r²SCAN single point, 2 runs (24 atoms): 46 s (80 k-points, light settings) and 54 s (24 k-points, spin-polarised) on 4 vCPUs (Intel Xeon).", "r²SCAN single point, 12 runs: from 9 s (24 atoms, 80 k-points, spin-polarised, light settings) to 90 s (48 atoms, 48 k-points, spin-polarised, light settings) on 16 vCPUs, summing to 5.5 min.", "r²SCAN relaxation (24 atoms, 96 k-points, 4 steps): 11 s on 16 vCPUs (AMD EPYC).", "r²SCAN single point with band energies (24 atoms, 108 k-points, bands at 129 k-points): 59 s on 16 vCPUs (Intel Xeon).", "r²SCAN single point with density of states (24 atoms, 64 k-points, 512-point k-mesh for the density of states): 38 s on 16 vCPUs (Intel Xeon).", "r²SCAN+SOC single point with density of states (24 atoms, 64 k-points, 512-point k-mesh for the density of states): 60 s on 16 vCPUs (AMD EPYC).", "Together these used 2.3 vCPU-hours."]}}